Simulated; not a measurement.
{"material": "amorphous SiO₂/largely crystalline HfO₂ with an oxide layer of 75% Po and 25% Ra", "family": "dipole layers between amorphous silica and largely crystalline hafnia", "design": {"dopant": "Ra", "codopant": "Po", "share": 75}, "added_cations_1e14_per_cm2": {"Po": 5.44, "Ra": 1.81}, "method": "Learned potentials made this structure. NEP89 quenched the two films, and PET-MAD relaxed them, and then, with every mass set to 25 u, melted the middle of the stack at 5000 K, held it at 3200 K for 4.5 ps, cooled it to 1400 K in 9 ps and then to 100 K, and relaxed it. r²SCAN at 500 eV (PAW, Γ point, dipole correction) then relaxed it for up to 12 steps, towards 0.12 eV/Å. Atoms tagged 0 stayed where the potentials put them, and those tagged 2 moved as one body. The undoped stacks' and crystalline oxides' values were calculated beforehand in the DFT code, with the same PAW files. A threshold shift is the vacuum step of a blank, which is the same stack with a layer of HfO₂, less this stack's.", "check_against_measurements": "This method missed its check: for six elements, differences between mean shifts were 0.32 V off, where 0.25 was allowed and predicting no change gives 0.44. That supports a large change's direction, and not its size. The other quantities are unchecked. No measured shift was compared for Po. No measured shift was compared for Ra.", "limits": "There is no silicon channel, gate metal or fixed charge, and the layer was put at the interface by hand. The potentials have no explicit long-range electrostatics. PET-MAD's energies favour large dipoles more than r²SCAN's do, so it probably exaggerates differences between layers. The slab's free faces can set its gap. The melt's height is fixed by an assumed volume for each oxide, which the added thickness mostly repeats.", "note": "This is one small glass. Its step scatters from glass to glass by 0.6 to 1.2 V, depending on the layer, so only the mean of many is a prediction. A state's shares are as the DFT code divides it among the atoms, and another division would give other shares.", "zero_of_the_shifts": "The blank only adds HfO₂ to HfO₂, which should shift nothing, yet its vacuum step lies 0.26 ± 0.05 V from that of the stack with no layer, for an unknown cause. So the zero of these shifts is unsure by about that much, and those from the blank were mostly more negative than the measured ones.", "threshold_shift_of_all_cells_V": {"mean": -1.266, "standard_error": 0.074, "cells": 126, "mean_from_the_stack_with_no_layer": -0.997}, "r2SCAN": {"vacuum_step_hafnia_less_silica_eV": 1.375, "slab_gap_eV": 1.607, "highest_filled_state_shares": {"Si": 0.0, "O": 0.95, "Hf": 0.05, "Po": 0.0, "Ra": 0.0}, "lowest_empty_state_shares": {"Si": 0.05, "O": 0.52, "Hf": 0.0, "Po": 0.42, "Ra": 0.0}, "threshold_shift_V": -3.069, "largest_force_left_eV_per_angstrom": 0.411, "dopants": {"Po": {"effective_coordination_number": 3.43, "oxygen_bond_angstrom": 2.062, "share_of_its_oxygens_on_Si": 0.53, "share_of_its_oxygens_on_Hf": 0.32}, "Ra": {"effective_coordination_number": 7.23, "oxygen_bond_angstrom": 2.86, "share_of_its_oxygens_on_Si": 0.18, "share_of_its_oxygens_on_Hf": 0.94}}, "Si_O_Si_bridges": 40, "oxygens_on_one_Si": 16, "O_O_bonds": 0}, "structure_from_the_learned_potentials": {"cell_angstrom": [10.5, 10.5, 30.0], "elements": "Si O O O O O Si O O O O O Si Si O Si O O O Si O O O Si O Si Si Si O O Si Si O Si Si Si O O O Si Si O Si O O Si O O O O O Si O Si O O O O Si O Si O Si O O O O O O O O O O O O O O O Hf Hf O O O O O Hf Hf Hf Hf O O O O O O O Hf O Hf Hf O Hf O Hf Hf O O O O O Hf O O O O O O Hf O O O Hf O O Hf Hf O Hf O O Hf O Hf Hf O Hf O O O O O O Hf Hf Po O O O Po O O Po Ra O O O Po O O Ra O O O O Po Po", "tags": "1101111100111111100001001000011101100010000010000010101010100010111001111112221212212121112122112122222122211121121221121211111222122122111222111111111111111111111111", "positions_angstrom": [[0.476, 0.627, 11.525], [0.84, 9.657, 10.9], [5.498, 1.942, 7.924], [4.819, 5.498, 12.574], [0.007, 6.77, 18.74], [3.374, 7.34, 10.446], [3.088, 5.884, 9.746], [2.936, 6.431, 14.35], [8.62, 5.064, 6.824], [3.021, 6.167, 8.13], [4.334, 1.365, 12.778], [8.577, 7.212, 11.495], [5.71, 9.422, 10.923], [7.658, 7.743, 12.718], [4.481, 5.08, 10.028], [9.532, 9.901, 13.938], [8.979, 0.308, 15.156], [2.45, 4.68, 5.921], [6.457, 4.384, 8.153], [3.416, 8.642, 6.385], [3.221, 0.674, 7.564], [8.482, 5.906, 9.205], [1.993, 8.897, 7.181], [6.089, 3.212, 7.102], [7.664, 4.882, 16.248], [8.752, 9.887, 7.446], [2.376, 6.126, 6.615], [6.188, 8.374, 7.936], [5.011, 3.895, 6.098], [3.91, 1.515, 10.038], [0.84, 5.196, 11.884], [4.988, 1.606, 11.305], [9.232, 0.253, 6.146], [8.507, 5.749, 10.796], [6.831, 8.178, 18.406], [0.744, 7.982, 7.708], [3.233, 3.182, 7.916], [9.786, 8.64, 7.618], [1.086, 7.711, 9.249], [7.53, 5.58, 7.94], [8.826, 3.444, 6.725], [0.48, 1.343, 7.764], [0.002, 1.269, 6.204], [3.533, 9.895, 5.355], [1.828, 5.241, 10.554], [3.462, 3.5, 6.317], [7.404, 2.807, 6.254], [4.726, 8.61, 7.318], [8.807, 0.345, 8.765], [3.287, 2.171, 5.41], [5.513, 3.118, 11.368], [3.953, 1.818, 8.465], [6.175, 0.49, 11.055], [2.821, 0.724, 5.958], [9.893, 0.405, 12.694], [9.991, 2.781, 5.797], [9.86, 6.159, 15.655], [9.069, 2.975, 8.267], [5.474, 4.737, 11.28], [6.768, 6.92, 7.518], [9.789, 1.638, 8.824], [0.836, 6.633, 6.777], [2.913, 0.755, 13.411], [7.237, 9.408, 7.272], [4.125, 9.556, 11.268], [10.43, 1.643, 10.34], [6.049, 7.904, 16.984], [3.229, 7.18, 5.704], [1.272, 0.677, 5.443], [7.05, 5.111, 11.162], [8.27, 9.006, 13.451], [6.07, 8.738, 9.504], [5.693, 8.332, 19.545], [5.752, 5.728, 20.372], [9.618, 1.525, 18.124], [9.938, 5.441, 24.596], [1.881, 5.447, 24.636], [7.449, 3.699, 22.828], [0.886, 7.109, 14.797], [0.733, 0.192, 24.216], [7.349, 6.512, 13.734], [9.975, 3.691, 22.639], [1.882, 8.941, 24.636], [5.027, 2.971, 15.795], [4.683, 5.453, 24.577], [9.495, 7.336, 20.509], [3.313, 8.946, 23.101], [9.784, 2.953, 19.573], [2.975, 5.485, 17.485], [0.525, 4.316, 20.333], [4.684, 1.952, 24.579], [10.44, 9.397, 17.31], [9.975, 7.193, 22.639], [4.724, 7.198, 22.619], [0.66, 8.821, 20.252], [7.247, 1.911, 16.756], [8.566, 5.449, 23.124], [7.467, 9.682, 18.232], [8.566, 1.949, 23.123], [0.733, 7.194, 24.218], [7.451, 7.201, 22.828], [5.974, 0.201, 24.211], [4.683, 8.95, 24.575], [9.247, 5.581, 17.611], [0.735, 3.693, 24.218], [2.195, 0.193, 22.818], [4.723, 3.696, 22.623], [2.729, 3.855, 18.56], [5.779, 3.074, 19.244], [3.189, 5.405, 21.029], [5.976, 3.7, 24.21], [8.246, 2.401, 20.81], [8.446, 8.822, 21.015], [7.123, 5.451, 24.64], [3.208, 1.778, 20.994], [2.198, 3.696, 22.821], [9.938, 8.949, 24.595], [1.298, 8.326, 18.336], [3.058, 7.057, 18.825], [1.885, 1.942, 24.635], [8.528, 5.537, 21.017], [5.976, 7.201, 24.208], [1.842, 7.195, 16.601], [3.371, 9.012, 21.025], [4.321, 7.109, 20.462], [6.23, 3.755, 17.441], [5.07, 0.191, 16.323], [3.314, 1.946, 23.104], [7.126, 1.952, 24.645], [7.447, 0.202, 22.829], [2.301, 3.64, 20.497], [7.123, 8.952, 24.641], [3.314, 5.448, 23.103], [1.878, 10.494, 20.536], [2.195, 7.196, 22.816], [8.565, 8.952, 23.122], [2.549, 1.895, 14.543], [2.402, 10.091, 18.65], [2.163, 4.379, 15.839], [4.722, 0.199, 22.622], [9.943, 1.943, 24.592], [9.974, 0.189, 22.636], [8.877, 0.077, 17.174], [6.951, 4.228, 20.539], [4.403, 8.834, 16.195], [4.855, 5.209, 17.237], [0.225, 8.904, 14.37], [5.29, 8.158, 14.48], [3.112, 3.954, 14.139], [0.718, 6.486, 12.84], [1.884, 1.073, 12.181], [8.379, 4.823, 14.359], [1.671, 1.798, 17.131], [6.269, 8.33, 12.015], [10.344, 4.019, 17.791], [0.889, 1.737, 20.025], [6.28, 1.584, 15.018], [7.158, 3.245, 13.955], [7.937, 4.288, 18.717], [5.932, 0.522, 20.215], [9.793, 4.883, 11.333], [3.072, 9.782, 14.032], [1.426, 4.0, 12.855], [8.018, 7.104, 18.64], [4.021, 7.515, 12.998], [2.514, 9.148, 9.837]]}, "structure_after_r2SCAN": {"cell_angstrom": [10.5, 10.5, 30.0], "elements": "Si O O O O O Si O O O O O Si Si O Si O O O Si O O O Si O Si Si Si O O Si Si O Si Si Si O O O Si Si O Si O O Si O O O O O Si O Si O O O O Si O Si O Si O O O O O O O O O O O O O O O Hf Hf O O O O O Hf Hf Hf Hf O O O O O O O Hf O Hf Hf O Hf O Hf Hf O O O O O Hf O O O O O O Hf O O O Hf O O Hf Hf O Hf O O Hf O Hf Hf O Hf O O O O O O Hf Hf Po O O O Po O O Po Ra O O O Po O O Ra O O O O Po Po", "tags": "1101111100111111100001001000011101100010000010000010101010100010111001111112221212212121112122112122222122211121121221121211111222122122111222111111111111111111111111", "positions_angstrom": [[0.464, 0.744, 11.561], [0.843, 9.722, 11.036], [5.498, 1.942, 7.924], [4.744, 5.624, 12.606], [0.006, 7.17, 18.729], [3.295, 7.463, 10.446], [3.034, 5.977, 9.787], [2.813, 6.716, 14.332], [8.62, 5.064, 6.824], [3.021, 6.167, 8.13], [4.353, 1.401, 12.734], [8.482, 7.4, 11.366], [5.688, 9.526, 10.868], [7.652, 7.941, 12.652], [4.428, 5.187, 10.062], [9.414, 10.189, 13.951], [8.739, 0.575, 15.117], [2.45, 4.68, 5.921], [6.457, 4.384, 8.153], [3.416, 8.642, 6.385], [3.221, 0.674, 7.564], [8.472, 5.909, 9.2], [1.993, 8.897, 7.181], [6.089, 3.212, 7.102], [7.578, 5.296, 16.228], [8.752, 9.887, 7.446], [2.376, 6.126, 6.615], [6.188, 8.374, 7.936], [5.011, 3.895, 6.098], [3.888, 1.598, 10.035], [0.772, 5.395, 11.948], [4.99, 1.71, 11.283], [9.232, 0.253, 6.146], [8.441, 5.877, 10.807], [6.943, 8.647, 18.51], [0.744, 7.982, 7.708], [3.233, 3.182, 7.916], [9.786, 8.64, 7.618], [1.032, 7.775, 9.26], [7.53, 5.58, 7.94], [8.826, 3.444, 6.725], [0.48, 1.343, 7.764], [0.002, 1.269, 6.204], [3.533, 9.895, 5.355], [1.752, 5.379, 10.587], [3.462, 3.5, 6.317], [7.404, 2.807, 6.254], [4.726, 8.61, 7.318], [8.807, 0.345, 8.765], [3.287, 2.171, 5.41], [5.479, 3.228, 11.372], [3.953, 1.818, 8.465], [6.163, 0.597, 10.948], [2.821, 0.724, 5.958], [9.85, 0.673, 12.707], [9.991, 2.781, 5.797], [9.813, 6.531, 15.644], [9.069, 2.975, 8.267], [5.411, 4.867, 11.349], [6.768, 6.92, 7.518], [9.789, 1.638, 8.824], [0.836, 6.633, 6.777], [2.895, 0.881, 13.345], [7.237, 9.408, 7.272], [4.103, 9.673, 11.148], [10.433, 1.678, 10.312], [6.506, 8.324, 16.929], [3.229, 7.18, 5.704], [1.272, 0.677, 5.443], [6.981, 5.255, 11.16], [8.276, 9.218, 13.344], [6.077, 8.75, 9.497], [5.549, 8.75, 19.323], [5.675, 6.202, 20.376], [9.564, 2.008, 17.956], [9.819, 5.9, 24.612], [1.762, 5.906, 24.651], [7.33, 4.158, 22.843], [0.826, 7.47, 14.792], [0.614, 0.65, 24.232], [7.375, 6.702, 13.648], [9.856, 4.15, 22.655], [1.763, 9.399, 24.651], [4.839, 3.305, 15.744], [4.564, 5.912, 24.593], [9.452, 7.793, 20.545], [3.194, 9.405, 23.117], [9.71, 3.341, 19.536], [2.85, 5.871, 17.495], [0.402, 4.72, 20.318], [4.565, 2.411, 24.595], [10.396, 9.819, 17.282], [9.856, 7.652, 22.655], [4.605, 7.657, 22.634], [0.573, 9.26, 20.232], [7.066, 2.321, 16.798], [8.447, 5.908, 23.139], [7.527, 10.164, 18.399], [8.446, 2.408, 23.139], [0.614, 7.652, 24.234], [7.332, 7.66, 22.844], [5.855, 0.66, 24.227], [4.564, 9.409, 24.591], [9.19, 6.028, 17.643], [0.616, 4.151, 24.234], [2.076, 0.652, 22.833], [4.604, 4.155, 22.638], [2.672, 4.296, 18.608], [5.666, 3.556, 19.237], [3.063, 5.89, 21.016], [5.856, 4.159, 24.226], [8.148, 2.866, 20.762], [8.336, 9.243, 21.016], [7.004, 5.91, 24.656], [3.068, 2.228, 20.992], [2.078, 4.155, 22.836], [9.819, 9.408, 24.611], [1.249, 8.76, 18.356], [3.008, 7.477, 18.771], [1.766, 2.401, 24.651], [8.432, 5.978, 21.026], [5.856, 7.659, 24.223], [1.794, 7.614, 16.552], [3.288, 9.444, 21.02], [4.228, 7.546, 20.481], [6.12, 4.194, 17.475], [5.017, 0.32, 16.218], [3.195, 2.404, 23.119], [7.006, 2.411, 24.661], [7.328, 0.661, 22.845], [2.194, 4.102, 20.541], [7.004, 9.411, 24.657], [3.194, 5.907, 23.119], [1.825, 10.949, 20.558], [2.076, 7.655, 22.832], [8.446, 9.41, 23.138], [2.58, 2.012, 14.491], [2.349, 10.492, 18.672], [2.102, 4.639, 15.847], [4.603, 0.658, 22.638], [9.824, 2.402, 24.608], [9.854, 0.648, 22.652], [8.836, 0.476, 17.173], [6.888, 4.693, 20.558], [4.664, 8.899, 16.5], [4.735, 5.667, 17.137], [0.154, 9.277, 14.404], [5.23, 8.265, 14.639], [3.062, 4.126, 14.212], [0.638, 6.742, 12.826], [1.878, 1.269, 12.116], [8.366, 5.078, 14.444], [1.7, 2.158, 17.2], [6.23, 8.536, 12.04], [10.278, 4.487, 17.77], [0.768, 2.123, 19.964], [6.155, 1.925, 15.065], [7.124, 3.523, 14.01], [7.806, 4.772, 18.674], [5.892, 0.939, 20.316], [9.718, 5.059, 11.409], [2.958, 9.833, 13.792], [1.343, 4.224, 12.932], [8.07, 7.553, 18.813], [3.98, 7.802, 13.152], [2.419, 9.218, 9.881]]}, "run_times": ["melt and quench of 2 cells with the learned potential PET-MAD, 64 runs (166 atoms): 2,063 to 6,003 s each on 4 vCPUs (AMD EPYC, Intel Xeon).", "r²SCAN relaxation, 128 runs (166 atoms): 557 to 3,109 s each on 16 vCPUs (AMD EPYC, Intel Xeon).", "HSE06 single point, 4 runs (166 atoms): 847 to 1,569 s each on 16 vCPUs (AMD EPYC, Intel Xeon)."]}